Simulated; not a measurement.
{"title": "Diffusion of Cr through β-W, as an interstitial", "series": ["Cr in elemental metals, between the sites", "Guests in β-W, between the sites"], "method": "Plane-wave PAW DFT in our DFT code, in a neutral periodic cell of the ideal crystal, of fixed size, at 0 K, with no zero-point energy or spin–orbit coupling. The learned potential PET-OMat-S 1.0 proposed starting structures, and gives none of the values. r²SCAN relaxed them with quicker settings: a 2×2×2 k-mesh, a smearing of 0.2 eV, coarser grids, larger cores for a host's late metals, and plane waves that fade out around 390 eV. r²SCAN's energies are single points at those structures, on a 5×5×5 mesh (interpolated from a coarser one) with that cutoff at 510 eV and a search for lower electronic and magnetic states, and are extrapolated from a smearing of 0.1 eV to none. PBEsol, RPBE and optB86b-vdW gave single points on the coarse mesh, with spin only where r²SCAN has moments and with those structures stretched to each one's own lattice, and take r²SCAN's correction for the mesh.", "search": "The potential found 6 forms and tried 32 paths between them. r²SCAN then made 10 relaxations, screened the saddles that could matter by single points, and made 3 climbing-image elastic bands, from bent starts. No saddle's vibrations were calculated. The search lets the guest push out a host atom that stays near, but adds no other defect to the ideal crystal. This is diffusion through the perfect lattice, while in a real film grain boundaries are often much faster.", "definitions": "The migration barrier is the highest saddle of the lowest path found on which the guest can travel without end, over the defect's lowest form. The highest saddle over the guest's own element is the solution energy plus the barrier. The guest comes from body-centred cubic Cr, begun antiferromagnetic, whose atoms' moments, in μB, are 2.5 in r²SCAN, 0.0 in PBEsol, 1.4 in RPBE and 0.8 in optB86b-vdW. A relaxation volume is by how much the defect would swell a free crystal, and directions are on the conventional cell's three axes.", "known_errors": "Against measurements, the main method's activation energies, by the lower of both routes, were 24% off on average (0.28 eV, and at worst 56% too low, for Ni in Zr) for 5 fast diffusers in Ti and Zr. Differences between guests in one host were off by 0.26 eV, which is 26% of their mean size, and 6 of the 6 over 0.3 eV had the right sign. That misses our mark for the values. The barrier wasn't checked apart from the other terms. In tests, a final mesh 1.6 times as dense moved 9 barriers by 0.01 eV on average (0.4% of their size, and 0.03 eV at most), and 21 vacancies' formation energies by 0.03 eV on average (1.4% of their size, and 0.13 eV at most). Cells of twice the size moved 14 barriers by 0.09 eV on average (3.0% of their size, and 0.39 eV at most), and 12 vacancies' formation energies by 0.07 eV on average (2.3% of their size, and 0.29 eV at most). VASP in our DFT code's place moved 7 barriers by 0.01 eV on average (0.3% of their size, and 0.02 eV at most), and 4 vacancies' formation energies by 0.01 eV on average (0.3% of their size, and 0.02 eV at most). The search can miss a lower path or form. Of 53 routes that a test searched again, twice as hard and with other potentials, 4 ended with a saddle or a resting form over 0.1 eV lower, and 2 with one that much higher, by up to 23% of the barrier. ", "host": {"name": "β-W", "structure": "A15 (the β phase)", "space_group": "Pm-3n (223)", "r²SCAN lattice constants, Å": [5.054, 5.054, 5.054], "r²SCAN bulk modulus, GPa": 314, "supercell": "128 sites, at least 14.29 Å from their images"}, "values": {"migration barrier, eV": {"r²SCAN": 0.85, "PBEsol": 0.75, "RPBE": 0.78, "optB86b-vdW": 0.76}, "solution energy, eV": {"r²SCAN": 6.04, "PBEsol": 5.63, "RPBE": 5.51, "optB86b-vdW": 5.45}, "highest saddle over the guest's own element, eV": {"r²SCAN": 6.89, "PBEsol": 6.38, "RPBE": 6.29, "optB86b-vdW": 6.22}, "highest saddle over the guest on a host's site, eV": {"r²SCAN": 6.32, "PBEsol": 6.11, "RPBE": 6.0, "optB86b-vdW": 5.93}, "directions": "That barrier is for travel in all three dimensions.", "agreement": "r²SCAN, PBEsol, RPBE and optB86b-vdW put the migration barrier from 0.75 to 0.85 eV, a spread of 12% of r²SCAN's value."}, "rates": {"about": "Each is log₁₀ of a rate in s⁻¹, as ν exp(−E/kT) with that functional's energy. ν is 4.5 THz, the frequency in a sine-shaped well of the limiting hop's r²SCAN height, length and mass. That leaves out the entropy and the number of equivalent hops, which can add two or more decades, and an error of 0.1 eV is 0.75 decades at 400 °C.", "one interstitial's passages over the highest saddle": {"100 °C": {"r²SCAN": 1.2, "PBEsol": 2.5, "RPBE": 2.1, "optB86b-vdW": 2.4}, "400 °C": {"r²SCAN": 6.3, "PBEsol": 7.0, "RPBE": 6.8, "optB86b-vdW": 7.0}, "800 °C": {"r²SCAN": 8.7, "PBEsol": 9.1, "RPBE": 9.0, "optB86b-vdW": 9.1}}}, "the lowest form, in r²SCAN": {"form": "The guest lies off the sites, 1.78 Å from the nearest.", "guest's nearest atoms' distances, Å": {"W": [2.24, 2.24, 2.25, 2.29, 2.29]}, "guest's Bader charge, e": -0.08, "guest's Bader volume, Å³": 10.3, "guest's moment, μB": 0.0, "relaxation volume, Å³": 16.4, "atoms around the guest (x y z from it, Å)": "W 1.58 -0.01 1.59; W -0.01 1.58 -1.59; W -1.59 -1.59 0.00; W -1.32 1.32 1.32; W 1.32 -1.32 -1.32; W 1.25 2.51 1.28; W 2.51 1.25 -1.28; W -2.52 1.28 -1.26; W -1.26 -1.28 -2.51; W 1.27 -2.52 1.26; W -1.28 -1.26 2.51"}, "the highest saddle, in r²SCAN": {"on a hop in which": "the guest moves 1.97 Å", "guest's nearest atoms' distances, Å": {"W": [2.08, 2.24, 2.26, 2.51, 2.55, 2.62]}, "guest's Bader charge, e": -0.1, "guest's Bader volume, Å³": 10.4, "guest's moment, μB": 0.0, "relaxation volume, Å³": 16.4, "atoms around the guest (x y z from it, Å)": "W 0.11 0.75 1.94; W 1.46 0.54 -1.61; W -1.33 -0.80 -1.63; W 1.41 -2.07 -0.15; W -1.19 -1.95 1.14; W -1.23 1.80 -1.46; W -2.48 0.56 1.16; W 2.58 0.55 1.15; W 1.32 3.01 -0.10; W 1.33 -1.97 2.42"}, "path": {"about": "Energies here are r²SCAN's with the quicker settings, over form A, which is the lowest with the final ones. These hops can be repeated without end, and each round advances the guest by 2.53 Å along [0 1 0] on average.", "forms": {"A": {"energy, eV": 0.0, "form": "The guest lies off the sites, 1.78 Å from the nearest."}, "B": {"energy, eV": 0.44, "form": "The guest lies off the sites, 1.61 Å from the nearest."}}, "hops": [{"from": "A", "to": "B", "in which": "the guest moves 1.97 Å", "top, eV": 0.83}, {"from": "B", "to": "A", "in which": "the guest moves 1.97 Å", "top, eV": 0.83}]}, "run_times": ["r²SCAN relaxation of the perfect supercell, in our DFT code (128 atoms): 149 s on 16 vCPUs (AMD EPYC).", "r²SCAN single points at the full cutoff, on the fine mesh with a search for lower electronic states, and on the coarse mesh, in our DFT code (128 atoms): 748 s on 32 vCPUs (Intel Xeon).", "single points in PBEsol, RPBE, optB86b-vdW, in our DFT code (128 atoms): 363 s on 8 vCPUs (AMD EPYC).", "relaxations of a reference crystal or molecule in each functional, in our DFT code, 6 runs (1 to 8 atoms): 8 to 35 s each on 8 vCPUs (AMD EPYC).", "a search for forms and paths with the learned potential PET-OMat-S 1.0, which only proposes structures (129 atoms): 894 s on 8 vCPUs (AMD EPYC).", "a stretch of the search for the lowest path, which is many r²SCAN relaxations and elastic bands, in our DFT code (129 atoms): 211 s on one H100.", "r²SCAN single points at the full cutoff, on the fine mesh with a search for lower electronic states, and on the coarse mesh, in our DFT code, 2 runs (129 atoms): 61 to 64 s each on one H100.", "single points in PBEsol, RPBE, optB86b-vdW, in our DFT code (129 atoms): 21 s on one H100."]}